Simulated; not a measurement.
{"formula": "Sc6PdAg5", "space_group": "Cmmm", "property": "optical response and colour of a metal", "method": {"name": "r²SCAN", "program": "dft", "known_error": "In our tests on 21 metals, its reflectance near 633 nm missed the measured one by 4 percentage points in the median, but by 19 to 28 in copper, TiN and AuAl₂, and in an earlier test by 38 in VN."}, "notes": ["The spectrum is that of independent particles, without local fields or spin–orbit coupling. The free electrons' damping isn't calculated, but taken as 0.1 eV. The transitions between bands are smeared by 0.1 eV, and their lifetimes, which would smooth peaks and dips, are left out.", "A reflectance is a flat surface's at normal incidence, and the colour is that of its mirror reflection in daylight. They and ε are means over polarisations. The film is free-standing and has that mean ε, and the sunlight is AM1.5G. The sphere is far smaller than the wavelength, and a value for a range is a mean over photon energy. The dip is the lowest clear local minimum from 390 to 750 nm, and its place is only rough.", "r²SCAN puts the filled d bands of Ag too high, so any transitions from them begin too low, in a true metal by some tenths of an eV.", "The lowest plasmon is taken as the first energy at which ε₁ rises through zero with an ε₂ under 2, or under 5 if that zero is sharp. The strongest peak of energy loss can lie far higher. Over 8 eV ε₁ often grazes zero, so the plasmon can be many eV wide, and another zero could have counted. Its energy hasn't been tested against measurement."], "structure": {"cell": {"a": 4.797, "b": 14.39, "c": 6.8}, "sites": [["Sc", "4k", 0, 0, 0.2426], ["Sc", "8n", 0, 0.3371, 0.2469], ["Pd", "2b", 0.5, 0, 0], ["Ag", "2c", 0.5, 0, 0.5], ["Ag", "4i", 0, 0.1704, 0], ["Ag", "4j", 0, 0.1676, 0.5]], "relaxed_in": "r²SCAN", "starting_structure": "a calculated one from the Alexandria database"}, "values": {"unscreened_plasma_energy_of_free_electrons_eV": 4.72, "least_unscreened_plasma_energy_over_polarisations_eV": 4.44, "polarisation_of_plasmon_and_onset": "along c", "lowest_plasmon_eV": 11.26, "interband_onset_eV": null, "reflectance_percent": {"450 nm": 34, "550 nm": 32, "633 nm": 47, "650 nm": 50}, "permittivity_at_633_nm": {"ε1": -2.9, "ε2": 6.2}, "dip_in_reflectance": {"wavelength_nm": 520, "reflectance_percent": 29}, "interband_ε2": {"0.5 eV": 65, "0.75 eV": 19, "1 eV": 8.0, "1.25 eV": 6.2, "1.5 eV": 6.7, "2 eV": 5.7, "3 eV": 7.8, "5 eV": 6.9}, "plasmonic_quality_−ε1/ε2_at_633_nm": 0.48, "colour_CIELAB": {"L*": 66, "a*": 13, "b*": 2, "C*": 13}, "sunlight_absorbed_by_an_opaque_piece_percent": 40, "daylight_through_a_10_nm_film_percent": 55, "width_of_hyperbolic_range_eV": 0.0, "absorption_of_a_small_sphere_in_water_um2_per_um3": {"400 to 700 nm": 28, "700 to 1350 nm": 9.8}, "mean_interband_ε2_from_800_to_2500_nm": 15}, "ground_state": {"method": "r²SCAN", "program": "dft", "energy_above_hull_meV_per_atom": 3, "magnetic_order": "none"}, "notes_on_the_results": {"notes": ["The free electrons' plasma energy is 4.72 eV (4.6 along a, 4.4 along b and 5.1 along c). The plasmon is given for light polarised along c, where the crystal conducts best. That polarisation's ε₁ first rises through zero at 2.22 eV, but with an ε₂ of 5.7 that is too damped to count as a plasmon. The lowest zero that is sharp, or has little loss, is the plasmon at 11.26 eV.", "Up to 8 eV, the mean ε₂ of the transitions between bands has local peaks of 7.9 at 2.8 eV and 10 at 6.3 eV. For light polarised along c, the ε₂ of the transitions between bands is already over 1 at 0.3 eV, the lowest energy that is looked at, so no onset is given. A clear window, in which it stays under 1 just above the plasmon, is looked for only where the plasmon lies under 5 eV.", "Between 0.5 and 5 eV, a small sphere of it in water absorbs with its most prominent peak at 2.04 eV, where its cross-section for each volume is 35 μm² per μm³ and ε is −2.1 + 5.9i. By 5 eV that cross-section has risen further, to 45. The sphere's plasmon needs ε₁ near −3.5 and a small ε₂.", "From 6.24 eV to 6.33 eV, ε₁ is negative for one polarisation and positive for another. But to count as hyperbolic it has to be larger in size than ε₂ in both, and no such range is 0.05 eV wide. Within that stretch it comes nearest at 6.27 eV, where ε is −0.56 + 10i along a, −0.32 + 10i along b and 0.55 + 10i along c."]}, "run_times": {"this_property": ["r²SCAN single point with independent-particle optics (12 atoms, 270 k-points, 135-point k-mesh for the optics, 194 bands, k·p interpolation between the k-points): 2.0 min on 4 vCPUs (AMD EPYC)."]}}